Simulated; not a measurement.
{"formula": "La2MnSb4", "space_group": "P-4m2", "property": "plasma frequency and Fermi velocity", "method": {"name": "r²SCAN+rVV10", "program": "The DFT code and BoltzTraP2 26.3.1", "known_error": "In our tests on 28 metals, its plasma frequencies missed the measured ones by 13% in the median and were mostly too high, most of all in the magnets Fe and FeSn, at 1.7 and 2.6 times the measured."}, "notes": ["BoltzTraP2 interpolated the bands from 654 irreducible k-points. The sums over the Fermi surface are at 300 K, without spin–orbit coupling. The plasma frequency is Drude's, unscreened. All electrons are taken to have one mean free path λ, which isn't calculated. Correlations that make electrons heavier are left out.", "These are the figures of the magnetic order that is given, and can change much with that order.", "The remaining notes are on the crystal's structure and ground state.", "r²SCAN+rVV10 can give a metal moments that are too large, or that the real one lacks, and can choose the wrong order."], "values": {"plasma_frequency_eV": 4.43, "rms_fermi_velocity_1e5_m_per_s": 9.2, "resistivity_times_mean_free_path_1e-16_ohm_m2": 26.8, "lowest_plasma_frequency_eV": 1.14, "highest_plasma_frequency_eV": 5.37, "resistivity_times_mean_free_path_along_best_axis_1e-16_ohm_m2": 18.8, "resistivity_times_mean_free_path_along_worst_axis_1e-16_ohm_m2": 184, "spin_polarisation_of_current_percent": -8}, "structure": {"cell": {"a": 4.428, "c": 10.388}, "sites": [["La", "2g", 0, 0.5, 0.2524], ["Mn", "1a", 0, 0, 0], ["Sb", "1c", 0.5, 0.5, 0.5], ["Sb", "1d", 0, 0, 0.5], ["Sb", "2g", 0, 0.5, 0.8562]], "relaxed_in": "r²SCAN+rVV10", "starting_structure": "a calculated one from the Materials Project"}, "ground_state": {"method": "r²SCAN+rVV10", "program": "dft", "energy_above_hull_meV_per_atom": 36, "magnetic_order": "ferromagnetic"}, "notes_on_the_results": {"notes": ["The plasma frequency is 5.37 eV in the ab plane and 1.14 along c, with a root mean square of 4.43.", "The resistivity times λ is 18.8 × 10⁻¹⁶ Ω m² in the ab plane and 184 along c, with a harmonic mean of 26.8.", "The mean plasma frequency is 3.01 eV for the majority spin and 3.26 eV for the minority spin, which add in squares. In these sums the two spins have 0.19 and 0.07 states per eV and atom, with root-mean-square velocities of 7.21 and 13.5 × 10⁵ m/s. With one relaxation time, the current's spin polarisation is 8%, in favour of the minority spin."]}, "run_times": {"this_property": ["r²SCAN+rVV10 single point with band energies, 7 runs (7 atoms, 512 k-points, spin-polarised): from 18 s (bands at 50 k-points) to 56 s (bands at 320 k-points) on 16 vCPUs (AMD EPYC), summing to 4.8 min.", "BoltzTraP2, band interpolation and Boltzmann transport, 4 runs (7 atoms, 7 bands): from 5 s (50 irreducible k-points) to 10 s (654 irreducible k-points) on 4 vCPUs (Intel Xeon), summing to 30 s.", "Together these used 79 vCPU-minutes."]}}